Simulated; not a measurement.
{"formula": "Zn2WO4", "space_group": "C2/c", "property": "point defect", "of": {"defect": "O vacancy", "site": ["O", "8f", 0.1512, 0.2948, 0.676]}, "method": {"name": "r²SCAN supercell at one k-point, searched from several starting structures in PBEsol, corrected for its size, and set against HSE06's band edges", "program": "VASP 6.6.1, with our DFT code for the band edges and the permittivity, and pydefect 0.10.1 for the correction", "known_error": "Seven anion vacancies' levels were 0.6 eV from measured ones on average; formation energies were 0.5 eV off for Schottky and Frenkel pairs, nearly all in halides, and a like calculation of neutral oxygen vacancies was 0.8 eV off."}, "notes": ["Charges from +2 to −4 were calculated, in a supercell of 70 atoms whose images lie 10.2 Å apart. There, at one mean-value k-point, away from Γ, VASP relaxed 20 defect structures with PBEsol, and then, with r²SCAN, the best at each charge that the defect held. A relaxation stops, often at its first step in the second functional, once it is predicted to gain under 4 meV more in the first or 8 meV in the second, and that gain is counted. One that runs out of steps may have up to 50 meV left. The size correction (after Kumagai and Oba) uses a static permittivity of 13 to 31 by axis.", "Each charge's spin was chosen at a k-point that splits degenerate levels, and in PBEsol unless another came close there, so a higher one may be the true one.", "The remaining notes are on the crystal's structure and ground state.", "The gap in r²SCAN is typically 20 to 30% too narrow, by our tests."], "caution": "Some of these results are doubtful; see the notes after them.", "values": {"host_band_gap_eV": 1.87, "stable_charges": [2, 1, 0, -1, -2], "transition_levels": [{"charges": "+2/+1", "above_valence_band_eV": 0.44, "below_conduction_band_eV": 1.43}, {"charges": "+1/0", "above_valence_band_eV": 0.74, "below_conduction_band_eV": 1.13}, {"charges": "0/-1", "above_valence_band_eV": 1.07, "below_conduction_band_eV": 0.8}, {"charges": "-1/-2", "above_valence_band_eV": 1.37, "below_conduction_band_eV": 0.5}], "formation_energy_with_fermi_level_at_valence_band_top_eV": {"+2": 1.01, "+1": 1.45, "0": 2.19, "-1": 3.27, "-2": 4.64}, "formation_energy_with_fermi_level_in_mid_gap_eV": 2.19, "growth_for_these_energies": {"favours_the_defect": "most", "chemical_potentials_from_elements_at_0_K_eV": {"O": -3.21}, "in_equilibrium_with": ["the phases into which the crystal would decompose, in its place", "elemental W", "solid ZnO from the Materials Project", "solid Zn₂W₃O₈ from our own calculations"]}, "opposite_growth": {"chemical_potentials_from_elements_at_0_K_eV": {"O": -3.16}, "in_equilibrium_with": ["the phases into which the crystal would decompose, in its place", "solid ZnO from the Materials Project", "solid Zn₂W₃O₈ from our own calculations", "solid ZnWO₄ from the Materials Project"], "adds_to_formation_energy_eV": 0.05}, "unpaired_electrons": {"+2": 0, "+1": 1, "0": 0, "-1": 1, "-2": null}, "capture_of_a_carrier": {"charge_before": -1, "captures": "hole", "zero_phonon_line_eV": 1.08, "relaxation_energy_eV": 0.66, "mean_phonon_energy_meV": 41, "huang_rhys_factor": null, "classical_barrier_to_nonradiative_capture_eV": 0.06, "emission_peak_if_radiative_eV": null, "emission_width_at_300_K_eV": null}}, "structure": {"cell": {"a": 7.924, "b": 10.906, "c": 4.787, "beta": 115.23}, "sites": [["Zn", "8f", 0.1433, 0.1192, 0.4662], ["W", "4e", 0, 0.6029, 0.25], ["O", "8f", 0.1522, 0.4502, 0.1577], ["O", "8f", 0.1512, 0.2948, 0.676]], "relaxed_in": "r²SCAN", "starting_structure": "a calculated one from the Open Quantum Materials Database"}, "ground_state": {"method": "r²SCAN", "program": "our DFT code", "energy_above_hull_meV_per_atom": 92, "magnetic_order": "none"}, "notes_on_the_results": {"notes": ["Aligned by the mean electrostatic potential, HSE06's valence-band top lies 0.14 eV below r²SCAN's, and its conduction-band bottom 0.36 eV above r²SCAN's, whose gap is 1.37 eV with the supercell's settings. These values leave out spin–orbit coupling, which narrows the ground state's gap by 0.05 eV. Unless it is said below, a deep level stays put while those edges move, so its depth changes by that edge's shift.", "At a charge of +2, its nearest W (at first 1.78 Å away) moves about 0.45 Å outwards, and its nearest Zn (at first 2.15 Å away) moves about 0.45 Å outwards. At a charge of +1, with one unpaired electron and 79% of the atoms' spin on one W, its nearest W (at first 1.78 Å away) moves about 0.3 Å outwards, and its nearest Zn (at first 2.15 Å away) moves about 0.45 Å outwards. At a charge of 0, its nearest W (at first 1.78 Å away) moves about 0.05 Å inwards, and its nearest Zn (at first 2.15 Å away) moves about 0.3 Å outwards. At a charge of −1, with one unpaired electron and 72% of the atoms' spin on one W, its nearest W (at first 1.78 Å away) moves about 0.25 Å inwards, and its nearest Zn (at first 2.15 Å away) moves about 0.6 Å inwards. At a charge of −2, with two unpaired electrons and 78% of the atoms' spin on one W, its nearest W (at first 1.78 Å away) moves about 0.15 Å inwards, and its nearest Zn (at first 2.15 Å away) moves about 0.7 Å inwards.", "These energies put the crystal 92 meV per atom above its competing phases of other formulas, so it is taken as level with them, which narrows the chemical potentials' range or fixes them.", "At a charge of −1 the defect can capture a hole from the valence-band top, which frees 1.08 eV. The atoms then move, by 11.3 amu^½ Å in mass-weighted distance, and give 0.66 eV to phonons, so the emission peaks at 0.41 eV. Of that relaxation, 0.17 eV is the correction for the cell's size, mostly for the ions' polarisation beyond it. The motion and its forces are only those within the cell. By the forces that set off that motion, the phonons' mean energy is 41 meV, and so the Huang–Rhys factor is 16. That makes the band 0.39 eV wide at half its height in the cold, and 0.48 eV at 300 K. The two states' parabolas cross 0.06 eV up, which is the classical barrier to capture without light. Any error in HSE06's gap passes into these energies. Stiff modes rule the phonons' mean energy, and far softer ones the atoms' motion, so that Huang–Rhys factor can't be trusted. By these energies so much of what the capture frees goes to phonons that it would hardly give light, so its peak and width are only for information. In our tests in GaN, this method's emission peaks were 0.15 to 0.9 eV too low.", "It didn't settle on every site, so a lower one may have been missed. The spin isn't settled, since with no unpaired electrons the charge of −2 lies only about 0.14 eV higher than with two.", "These numbers aren't settled, and are only for information. With the Fermi level at the valence-band top, the formation energy came out at 6.56 eV at a charge of −3.", "With the Fermi level at the valence-band top, the formation energy is 9.39 eV at a charge of −4. By these runs that charge is never stable, and in a larger cell the defect may not keep it.", "O₂ is taken as no richer than at 1000 K and 1 bar, and all else is at 0 K. No growth is in equilibrium with so unstable a crystal. Its own atoms' chemical potentials are on average 0.09 eV higher than those that are used, and one element's may be many times that, which would shift the formation energies, but not the levels."]}, "run_times": {"this_property": ["Our DFT code, r²SCAN single point (14 atoms, 60 k-points): 7 s on 4 vCPUs (AMD EPYC).", "Our DFT code, HSE06 single point with band energies (14 atoms, 90 k-points, bands at 4 k-points): 2.4 min on 16 vCPUs (AMD EPYC).", "Our DFT code, r²SCAN single point with band energies (14 atoms, 96 k-points, bands at 4 k-points): 11 s on 4 vCPUs (AMD EPYC).", "Our DFT code, r²SCAN DFPT Γ-point phonons, permittivity and Born charges with their ground state (14 atoms, 144 k-points, further k-points of its own for the field's response): 2.7 min on 16 vCPUs (AMD EPYC).", "pydefect, finite-size charge corrections, 25 runs: 2 to 3 s each on 4 vCPUs, summing to 60 s.", "Its runs, timed or not, include those on the perfect crystal, and any on an element, but not those behind its hull of competing phases."]}}